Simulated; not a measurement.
{"formula": "Ta2NbWB4", "space_group": "Amm2", "property": "electric field gradients and quadrupole couplings", "method": {"name": "r²SCAN", "program": "dft", "known_error": "In our tests on 74 crystals, 83 quadrupole couplings of various elements lay typically 10% from the measured ones, and within 25% four times in five, though small ones can be far off."}, "notes": ["The gradients are for atoms at rest. Vzz is the tensor's principal value of largest size. A coupling is the size of eQVzz/h, for the isotope's tabulated quadrupole moment Q (Stone, IAEA, INDC(NDS)-0833, 2021). A site's number counts its element's sites in the structure's order.", "Spin–orbit coupling is left out, which can move the gradients at and beside Ta and W. In our tests it moved some heavy elements' by next to nothing, and Bi's in Bi₂Se₃ by over half.", "We haven't compared a gradient at W with measurement, so the known error doesn't cover it."], "caution": "Some of these results are doubtful; see the notes after them.", "values": {"sites": {"Ta": {"Vzz_1e21_V_per_m2": 4.11, "asymmetry": 0.62, "isotope": "181Ta", "quadrupole_coupling_size_MHz": 315, "highest_NQR_line_MHz": 64.8}, "Nb": {"Vzz_1e21_V_per_m2": -2.82, "asymmetry": 0.59, "isotope": "93Nb", "quadrupole_coupling_size_MHz": 21.8, "highest_NQR_line_MHz": 3.53}, "W": {"Vzz_1e21_V_per_m2": 10.8, "asymmetry": 0.25}, "B1": {"Vzz_1e21_V_per_m2": -0.41, "asymmetry": 0.86, "Vzz_axis": "along b", "isotope": "11B", "quadrupole_coupling_size_MHz": 0.404, "highest_NQR_line_MHz": 0.225}, "B2": {"Vzz_1e21_V_per_m2": -0.29, "asymmetry": 0.89, "Vzz_axis": "along b", "isotope": "11B", "quadrupole_coupling_size_MHz": 0.285, "highest_NQR_line_MHz": 0.16}, "B3": {"Vzz_1e21_V_per_m2": 0.32, "asymmetry": 0.69, "Vzz_axis": "at 44° to its shortest bond (to B)", "isotope": "11B", "quadrupole_coupling_size_MHz": 0.317, "highest_NQR_line_MHz": 0.171}}}, "structure": {"cell": {"a": 6.282, "b": 3.255, "c": 8.623}, "sites": [["Ta", "4c", 0.2522, 0, 0], ["Nb", "2a", 0, 0, 0.2916], ["W", "2b", 0.5, 0, 0.2902], ["B", "2a", 0, 0, 0.5862], ["B", "2b", 0.5, 0, 0.5863], ["B", "4c", 0.2525, 0, 0.7067]], "relaxed_in": "r²SCAN", "starting_structure": "a calculated one, made by putting other elements into a structure from the Materials Project or the Crystallography Open Database and relaxing it with the learned potential PET-OMat"}, "ground_state": {"method": "r²SCAN", "program": "dft", "energy_above_hull_meV_per_atom": 0, "magnetic_order": "none"}, "notes_on_the_results": {"notes": ["By Löwdin's projections, B1's p orbital along the axis of Vzz holds 0.94 electrons, and the two across it 0.86 each on average; B2's p orbital along the axis of Vzz holds 0.94 electrons, and the two across it 0.87 each on average; B3's p orbital along the axis of Vzz holds 0.82 electrons, and the two across it 0.92 each on average. These counts move charge from anions to cations, so they compare only between sites with like neighbours, and to about 0.03 electron. In our tests an imbalance of under 0.2 electron followed the gradient poorly.", "At Ta, Nb and W, a coarser mesh of k-points may change the gradient by up to a quarter, or by 0.04 × 10²¹ V/m² where it is small.", "Where the asymmetry is near 1, Vzz's sign and axis say little."]}, "run_times": {"this_property": ["r²SCAN single point with electric field gradients, 2 runs (8 atoms): 13 s (2,000 k-points) and 21 s (4,800 k-points) on 16 vCPUs (AMD EPYC).", "r²SCAN single point (8 atoms, 1,024 k-points): 28 s on 4 vCPUs (AMD EPYC).", "Together these used 11 vCPU-minutes."]}}